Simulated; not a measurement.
{"formula": "Ti5Si3", "space_group": "I4/mcm", "property": "phonon spectrum", "method": {"name": "harmonic phonons by finite displacements in r²SCAN", "program": "The DFT code for the forces and phonopy 4.13 for the interpolation, with our own scripts for the force constants and sums", "known_error": "In our tests on crystals that r²SCAN makes magnetic metals, the highest optical frequency at Γ, without any longitudinal shift, was typically 4% from the measured one and at worst 19% (12 crystals), but it gave a stable ferromagnet (hcp Co) a large imaginary mode in two programs."}, "notes": ["The force constants are from frozen waves at 4 distinct wavevectors, on a superlattice that is at least 13 Å across.", "The electrons are smeared by 0.15 eV, which weakens any anomaly that comes from the Fermi surface.", "The sums over the modes are given whether or not the crystal survives to each temperature, and leave out anharmonicity, thermal expansion, the electrons' part and the spins' part.", "The k-points can move a metal's low modes far: in our tests a denser mesh raised one by half in one metal, and made a large imaginary one real in another.", "The spectrum is that of this magnetic state, and weak moments that the real metal lacks could hide an instability.", "An instability that the Fermi surface causes between the calculated wavevectors could be missed, as could a weak one to a uniform strain.", "The Debye temperature is that of a Debye spectrum with the same mean frequency, and can lie far from the usual one, which rests on the sound waves.", "The dispersion's lines are in the reciprocal axes of the conventional cell, and run from Γ up to the wave that doubles the primitive cell. A point with * is interpolated, which is least sure for the lowest branches, and can make a real mode imaginary.", "Wavevectors q are in the reciprocal axes of the conventional cell."], "caution": "The crystal's structure or ground state is in some doubt; see the notes after the results.", "values": {"has_imaginary_modes": false, "highest_frequency_cm-1": 458, "optical_frequencies_at_gamma_cm-1": [138, 153, 153, 173, 173, 181, 191, 192, 195, 196, 196, 210, 210, 212, 231, 234, 236, 238, 240, 242, 242, 261, 261, 274, 274, 275, 279, 281, 292, 325, 325, 338, 338, 355, 355, 362, 362, 365, 370, 374, 376, 409, 409, 444, 455], "frequencies_at_zone_boundary_cm-1": {"q = (1/2, 0, 1/2)": [107, 107, 130, 130, 153, 153, 176, 176, 186, 186, 189, 189, 199, 199, 210, 210, 216, 216, 226, 226, 236, 236, 247, 247, 255, 255, 265, 265, 278, 278, 285, 285, 324, 324, 333, 333, 348, 348, 353, 353, 377, 377, 388, 388, 399, 399, 452, 452], "q = (0, 0, 1)": [115, 115, 130, 132, 132, 156, 172, 174, 174, 179, 179, 189, 198, 200, 200, 205, 213, 213, 218, 219, 246, 247, 247, 248, 254, 256, 265, 265, 280, 280, 287, 292, 326, 326, 338, 338, 353, 353, 357, 357, 362, 366, 377, 378, 409, 409, 444, 458], "q = (1/2, 1/2, 0)": [130, 132, 141, 149, 152, 157, 164, 170, 176, 181, 183, 193, 202, 202, 213, 215, 221, 225, 227, 227, 228, 228, 233, 237, 248, 251, 253, 283, 288, 290, 294, 299, 309, 327, 328, 331, 341, 344, 354, 356, 374, 379, 379, 383, 400, 403, 449, 452]}, "dispersion_cm-1": {"(ζ, 0, 0)": {"ζ = 0": [0, 0, 0, 138, 153, 153, 173, 173, 181, 191, 192, 195, 196, 196, 210, 210, 212, 231, 234, 236, 238, 240, 242, 242, 261, 261, 274, 274, 275, 279, 281, 292, 325, 325, 338, 338, 355, 355, 362, 362, 365, 370, 374, 376, 409, 409, 444, 455], "ζ = 1/2*": [106, 116, 118, 146, 150, 158, 159, 172, 186, 190, 192, 195, 195, 201, 203, 209, 214, 218, 223, 231, 231, 242, 245, 250, 257, 259, 260, 266, 270, 283, 286, 287, 321, 328, 330, 333, 347, 348, 353, 353, 375, 380, 388, 388, 398, 400, 450, 453], "ζ = 1": [115, 115, 130, 132, 132, 156, 172, 174, 174, 179, 179, 189, 198, 200, 200, 205, 213, 213, 218, 219, 246, 247, 247, 248, 254, 256, 265, 265, 280, 280, 287, 292, 326, 326, 338, 338, 353, 353, 357, 357, 362, 366, 377, 378, 409, 409, 444, 458]}, "(ζ, ζ, 0)": {"ζ = 0": [0, 0, 0, 138, 153, 153, 173, 173, 181, 191, 192, 195, 196, 196, 210, 210, 212, 231, 234, 236, 238, 240, 242, 242, 261, 261, 274, 274, 275, 279, 281, 292, 325, 325, 338, 338, 355, 355, 362, 362, 365, 370, 374, 376, 409, 409, 444, 455], "ζ = 1/4*": [78, 92, 134, 135, 142, 159, 172, 173, 180, 181, 185, 198, 203, 206, 208, 213, 214, 218, 221, 226, 231, 236, 244, 250, 250, 261, 263, 267, 284, 286, 288, 295, 321, 324, 330, 335, 350, 351, 353, 355, 372, 374, 379, 390, 398, 407, 449, 452], "ζ = 1/2": [130, 132, 141, 149, 152, 157, 164, 170, 176, 181, 183, 193, 202, 202, 213, 215, 221, 225, 227, 227, 228, 228, 233, 237, 248, 251, 253, 283, 288, 290, 294, 299, 309, 327, 328, 331, 341, 344, 354, 356, 374, 379, 379, 383, 400, 403, 449, 452]}, "(0, 0, ζ)": {"ζ = 0": [0, 0, 0, 138, 153, 153, 173, 173, 181, 191, 192, 195, 196, 196, 210, 210, 212, 231, 234, 236, 238, 240, 242, 242, 261, 261, 274, 274, 275, 279, 281, 292, 325, 325, 338, 338, 355, 355, 362, 362, 365, 370, 374, 376, 409, 409, 444, 455], "ζ = 1/2*": [65, 65, 94, 133, 157, 157, 171, 171, 180, 184, 184, 191, 197, 199, 207, 207, 209, 223, 225, 231, 241, 241, 242, 249, 264, 266, 266, 267, 276, 276, 288, 289, 325, 325, 338, 338, 354, 354, 359, 359, 363, 368, 375, 377, 409, 409, 444, 457], "ζ = 1": [115, 115, 130, 132, 132, 156, 172, 174, 174, 179, 179, 189, 198, 200, 200, 205, 213, 213, 218, 219, 246, 247, 247, 248, 254, 256, 265, 265, 280, 280, 287, 292, 326, 326, 338, 338, 353, 353, 357, 357, 362, 366, 377, 378, 409, 409, 444, 458]}}, "density_of_states": {"bin_width_cm-1": 25, "percent_of_modes": [0, 0, 0, 1, 2, 5, 8, 10, 13, 11, 8, 8, 3, 8, 7, 8, 3, 2, 2]}, "mean_frequency_cm-1": 264, "mean_frequency_by_element_cm-1": {"Ti": 229, "Si": 321}, "debye_temperature_of_the_mean_frequency_K": 506, "widest_gap_cm-1": 35, "branch_groups": [{"branches": 32, "range_cm-1": [0, 299], "kinetic_energy_percent": {"Ti": 81, "Si": 19}}, {"branches": 14, "range_cm-1": [309, 409], "kinetic_energy_percent": {"Si": 73, "Ti": 27}}, {"branches": 2, "range_cm-1": [444, 458], "kinetic_energy_percent": {"Si": 91}}], "zero_point_energy_meV_per_atom": 49.0, "vibrational_free_energy_meV_per_atom": {"50 K": 49, "100 K": 48, "200 K": 38, "298 K": 19, "600 K": -78, "1000 K": -266}, "vibrational_entropy_J_per_K_mol_atoms": {"50 K": 0.7, "100 K": 4.4, "200 K": 14.3, "298 K": 22.3, "600 K": 38.5, "1000 K": 50.9}, "isochoric_heat_capacity_J_per_K_mol_atoms": {"50 K": 2.2, "100 K": 9.5, "200 K": 18.5, "298 K": 21.6, "600 K": 24.0, "1000 K": 24.6}, "isochoric_specific_heat_at_298_K_J_per_g_K": 0.534, "mean_on_site_force_constant_N_per_m": {"Ti": 163, "Si": 183}, "rms_displacement_along_one_axis_at_298_K_Å": {"Ti": 0.067, "Si": 0.067}, "rms_displacement_along_one_axis_at_0_K_Å": {"Ti": 0.041, "Si": 0.046}, "rms_displacement_by_axis_at_298_K_Å": {"Ti": {"c": 0.067, "perpendicular to c": 0.066}, "Si": {"c": 0.074, "perpendicular to c": 0.064}}}, "measured": ["Measured on Ti5Si3 (P63/mcm): Debye temperature 506 K.", "Measured on Ti5Si3 (P63/mcm): heat capacity 187 J/(mol K) (298.15 K).", "Measured on Ti5Si3 (P63/mcm): standard entropy 217 J/(mol K) (298.15 K)."], "structure": {"cell": {"a": 6.545, "c": 11.481}, "sites": [["Ti", "4c", 0, 0, 0], ["Ti", "16l", 0.1666, 0.6666, 0.1505], ["Si", "4a", 0, 0, 0.25], ["Si", "8h", 0.3706, 0.8706, 0]], "relaxed_in": "r²SCAN", "starting_structure": "a calculated one from the Alexandria database"}, "ground_state": {"method": "r²SCAN", "program": "dft", "energy_above_hull_meV_per_atom": 47, "magnetic_order": "antiferromagnetic"}, "notes_on_the_results": {"notes": ["The zone's boundary is listed only where a wave doubles the cell. The softest mode there has 76% of its kinetic energy on Ti and 24% on Si.", "The forces are those of its calculated antiferromagnetic order at 0 K.", "The remaining notes are on the crystal's structure and ground state.", "The crystal lies 47 meV per atom above another structure of this formula, a measured one (COD 1541130) in space group P6_3/mcm.", "DFT often gives a metal weak moments that the real one lacks, so this one's may not be real."]}, "run_times": {"this_property": ["r²SCAN single point, 36 runs (spin-polarised): from 2.3 min (32 atoms, 256 k-points) to 38 min (64 atoms, 128 k-points) on 16 vCPUs, summing to 7.5 h.", "phonopy, phonon spectrum and thermal properties from given force constants (16 atoms): 3 s on 4 vCPUs (AMD EPYC).", "phonopy, phonon density of states from given force constants (16 atoms): 2 s on 4 vCPUs (AMD EPYC).", "phonopy, phonon dispersion from given force constants (16 atoms): 2 s on 4 vCPUs (AMD EPYC).", "Together these used 120 vCPU-hours."]}}